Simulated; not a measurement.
{"formula": "Sr2GdRuO6", "space_group": "P2_1/c", "property": "Mössbauer parameters", "of": {"nucleus": "155Gd"}, "method": {"name": "r²SCAN", "program": "dft", "known_error": "In our tests its isomer shifts missed 17 measured ones by 0.02 mm/s on average, of a range of 0.7."}, "notes": ["The parameters are for atoms at rest. Velocities are for the γ ray of 86.5 keV. The coupling is eQVzz, for the ground level's tabulated quadrupole moment Q of +1270 mb (Stone, IAEA, INDC(NDS)-0833, 2021).", "The isomer shift is against a source in SmPd₃, from the density at the nucleus by a straight line that is fitted to the measured shifts of 17 sites. Thirteen of those sites are in closely related silicides, and none is in an oxide. In our tests on three metals, Vzz was 0.4 to 1.6 times the measured one.", "Spin–orbit coupling is left out, which can move the gradients at and beside Gd. In our tests it moved some heavy elements' by next to nothing, and Bi's in Bi₂Se₃ by over half.", "The gradients are those of the magnetic state, whose order, uneven filling of the orbitals or slight distortion can give a site a gradient or an asymmetry that the structure's symmetry forbids.", "A range runs over a site's atoms, which the magnetic state makes differ.", "The remaining notes are on the crystal's structure and ground state.", "r²SCAN can choose the wrong magnetic order, or give one to a crystal that really has none."], "caution": "The crystal's structure or ground state is in some doubt; see the notes after the results.", "values": {"sites": {"Gd": {"isomer_shift_mm_per_s": 0.44, "quadrupole_coupling_mm_per_s": 0.95, "Vzz_1e21_V_per_m2": 2.15, "asymmetry": {"from": 0.38, "to": 0.5}}}}, "structure": {"cell": {"a": 5.792, "b": 5.852, "c": 10.013, "beta": 124.9}, "sites": [["Sr", "4e", 0.2596, 0.0374, 0.7507], ["Gd", "2a", 0, 0, 0], ["Ru", "2d", 0.5, 0, 0.5], ["O", "4e", 0.1922, 0.0203, 0.2689], ["O", "4e", 0.2713, 0.6959, 0.0397], ["O", "4e", 0.3498, 0.23, 0.0422]], "relaxed_in": "r²SCAN", "starting_structure": "a calculated one from the Materials Project"}, "ground_state": {"method": "r²SCAN", "program": "dft", "energy_above_hull_meV_per_atom": 0, "magnetic_order": "antiferromagnetic"}, "notes_on_the_results": {"notes": ["No hyperfine field is given, since in our tests at Eu and Gd its contact part was 3 to 8 times the whole measured field.", "The remaining notes are on the crystal's structure and ground state.", "In rougher runs, whose k-points may differ, another magnetic order has nearly the lowest one's energy, and a gap in r²SCAN that is about 0.4 eV wider.", "Without a U, the gap in r²SCAN of a compound with moments on an open d shell can be several times too narrow.", "The ground state leaves out spin–orbit coupling, which is strong on Ru, and can change or remove the moments, and with them the order and any gap."]}, "run_times": {"this_property": ["r²SCAN single point with electric field gradients (40 atoms, 80 k-points, spin-polarised): 1.9 min on 16 vCPUs (AMD EPYC)."]}}